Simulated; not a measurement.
{"formula": "MoS2", "space_group": "R3m", "property": "core-level binding energy in X-ray photoemission", "of": {"line": "Mo 3d5/2"}, "method": {"name": "HSE06 without the valence electrons' spin–orbit coupling, with a core electron taken out of one atom in a supercell of 48 atoms, and the valence electrons relaxed (ΔSCF)", "program": "dft", "known_error": "In our tests without moments, this calculation in HSE06 put 15 measured lines of elements past Ti too low by 0.4 to 2.8 eV, so only differences between one element's crystals should be set against measurements."}, "notes": ["The hole leaves the supercell charged. The DFT code adds 0.20 eV for its periodic images, with the electrons' permittivity of 5.9 to 14.8 that it gives in r²SCAN.", "Counted from the valence band's top, an energy tells as much of that top as of the atom's charge, and a spectrum that is counted from the Fermi level would lie higher.", "The energies are the calculation's own, with no measured line to set their scale. In the supercell, the DFT code's search for a lower state of the electrons was off. Satellites, vibrations and surfaces are left out."], "caution": "The crystal's structure or ground state is in some doubt; see the notes after the results.", "structure": {"cell": {"a": 3.175, "c": 18.582}, "sites": [["Mo", "3a", 0, 0, 0], ["S", "3a", 0, 0, 0.2497], ["S", "3a", 0, 0, 0.417]], "relaxed_in": "r²SCAN+rVV10", "starting_structure": "a measured one from the Crystallography Open Database"}, "values": {"binding_energy_from_the_valence_band_top_eV": 227.48, "counted_from": "the valence band's top"}, "ground_state": {"method": "r²SCAN+rVV10", "program": "dft", "energy_above_hull_meV_per_atom": 0, "magnetic_order": "none"}, "notes_on_the_results": {"notes": ["The same calculation in plain r²SCAN gives 229.19 eV. Part of that difference is the core's own, and alike in all of the element's crystals.", "The energies include +0.13 eV, by which a finer search of the k-points moves their zero in the ground state's own functional.", "The remaining notes are on the crystal's structure and ground state.", "At its size, the gap in r²SCAN+rVV10 is typically 20 to 40% too narrow, by our tests, and can be under half the real one."]}, "run_times": {"this_property": ["HSE06 single point (3 atoms, 432 k-points): 11 s on 16 vCPUs (AMD EPYC).", "r²SCAN DFPT permittivity and Born charges with their ground state (3 atoms, 722 k-points, further k-points of its own for the field's response): 11 s on 4 vCPUs (AMD EPYC).", "pydefect, image-charge correction: 2 s on 4 vCPUs (AMD EPYC).", "HSE06 ΔSCF core-level binding energy from a ground state and a spin-polarised core-hole run (48 atoms, 3×3×3 k-mesh): 20 min on 32 vCPUs (AMD EPYC).", "r²SCAN+rVV10 single point (3 atoms, 432 k-points): 6 s on 4 vCPUs (AMD EPYC).", "r²SCAN single point (3 atoms, 432 k-points): 3 s on 4 vCPUs (AMD EPYC).", "r²SCAN ΔSCF core-level binding energy from a ground state and a spin-polarised core-hole run (48 atoms, 3×3×3 k-mesh): 78 s on 16 vCPUs (AMD EPYC).", "Together these used 11 vCPU-hours."]}}